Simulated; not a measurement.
{"formula": "Na2LaYO4", "space_group": "P2/m", "property": "band gap", "method": {"name": "HSE06, without phonons or spin–orbit coupling, but for the values that name the coupling", "program": "dft", "known_error": "In our tests on crystals other than halides to which it gave 4 to 6 eV, HSE06 missed 14 measured band gaps by 0.4 eV on average, nearly always too narrow, and 28 edges of absorption by as much, either way."}, "notes": ["Coordinates of k are in the reciprocal axes of the conventional cell."], "values": {"band_gap_eV": 5.34, "gap_type": "indirect", "valence_top_at": "zone-boundary point k = (0, 0.5, 0.5)", "conduction_bottom_at": "Γ", "least_direct_gap_eV": 5.65, "least_direct_gap_at": "zone-boundary point k = (0.5, 0.5, −0.5)", "band_gap_with_spin_orbit_eV": 5.27}, "structure": {"cell": {"a": 5.894, "b": 3.525, "c": 6.142, "beta": 110.53}, "sites": [["Na", "1a", 0, 0, 0], ["Na", "1f", 0, 0.5, 0.5], ["La", "1e", 0.5, 0.5, 0], ["Y", "1g", 0.5, 0, 0.5], ["O", "2m", 0.2828, 0, 0.7447], ["O", "2n", 0.2848, 0.5, 0.2729]], "relaxed_in": "r²SCAN", "starting_structure": "a calculated one from the Alexandria database"}, "ground_state": {"method": "r²SCAN", "program": "dft", "energy_above_hull_meV_per_atom": 50, "band_gap_eV": 4.47, "magnetic_order": "none"}, "notes_on_the_results": {"notes": ["The gap with spin–orbit coupling is HSE06's, less the 0.07 eV that the coupling takes from the gap in r²SCAN on this structure."]}, "run_times": {"this_property": ["HSE06 single point with band energies (8 atoms, 48 k-points, bands at 4 k-points): 9 s on 16 vCPUs (Intel Xeon).", "r²SCAN+SOC single point with band energies (8 atoms, 80 k-points, with a search for the band edges over many further k-points): 9 s on 16 vCPUs (Intel Xeon).", "Together these used 4.8 vCPU-minutes.", "Of these, the runs added for a study of the band edges with spin–orbit coupling (methods run: r²SCAN+SOC) used 2.4 vCPU-minutes.", "A calculation may also rest on runs that weren't added for it."]}}